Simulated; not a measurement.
{"formula": "Hf3B3C", "space_group": "Cmcm", "property": "electric field gradients and quadrupole couplings", "method": {"name": "r²SCAN", "program": "dft", "known_error": "In our tests on 74 crystals, 83 quadrupole couplings of various elements lay typically 10% from the measured ones, and within 25% four times in five, though small ones can be far off."}, "notes": ["The gradients are for atoms at rest. Vzz is the tensor's principal value of largest size. A coupling is the size of eQVzz/h, for the isotope's tabulated quadrupole moment Q (Stone, IAEA, INDC(NDS)-0833, 2021). A site's number counts its element's sites in the structure's order.", "Spin–orbit coupling is left out, which can move the gradients at and beside Hf. In our tests it moved some heavy elements' by next to nothing, and Bi's in Bi₂Se₃ by over half."], "caution": "Some of these results are doubtful; see the notes after them.", "structure": {"cell": {"a": 3.414, "b": 29.718, "c": 3.191}, "sites": [["Hf", "4c", 0, 0.046, 0.25], ["Hf", "4c", 0, 0.7131, 0.25], ["Hf", "4c", 0, 0.8632, 0.25], ["B", "4c", 0, 0.4233, 0.25], ["B", "4c", 0, 0.4846, 0.25], ["B", "4c", 0, 0.6082, 0.25], ["C", "4c", 0, 0.7887, 0.25]], "relaxed_in": "r²SCAN", "starting_structure": "a calculated one from the Open Quantum Materials Database"}, "values": {"sites": {"Hf1": {"Vzz_1e21_V_per_m2": 8.83, "asymmetry": 0.36, "isotope": "177Hf", "quadrupole_coupling_size_MHz": 720, "highest_NQR_line_MHz": 152}, "Hf2": {"Vzz_1e21_V_per_m2": 15.0, "asymmetry": 0.08, "isotope": "177Hf", "quadrupole_coupling_size_MHz": 1220, "highest_NQR_line_MHz": 261}, "Hf3": {"Vzz_1e21_V_per_m2": -19.4, "asymmetry": 0.61, "isotope": "177Hf", "quadrupole_coupling_size_MHz": 1584, "highest_NQR_line_MHz": 326}, "B1": {"Vzz_1e21_V_per_m2": -0.16, "asymmetry": 0.52, "Vzz_axis": "along a", "isotope": "11B", "quadrupole_coupling_size_MHz": 0.154, "highest_NQR_line_MHz": 0.081}, "B2": {"Vzz_1e21_V_per_m2": 0.1, "asymmetry": 0.47, "Vzz_axis": "along c", "isotope": "11B", "quadrupole_coupling_size_MHz": 0.094, "highest_NQR_line_MHz": 0.049}, "B3": {"Vzz_1e21_V_per_m2": -0.38, "asymmetry": 0.45, "Vzz_axis": "along a", "isotope": "11B", "quadrupole_coupling_size_MHz": 0.368, "highest_NQR_line_MHz": 0.19}, "C": {"Vzz_1e21_V_per_m2": -0.97, "asymmetry": 0.24}}}, "ground_state": {"method": "r²SCAN", "program": "dft", "energy_above_hull_meV_per_atom": 38, "magnetic_order": "none"}, "notes_on_the_results": {"notes": ["By Löwdin's projections, B1's p orbital along the axis of Vzz holds 0.94 electrons, and the two across it 0.84 each on average; B2's p orbital along the axis of Vzz holds 0.83 electrons, and the two across it 0.88 each on average; B3's p orbital along the axis of Vzz holds 0.95 electrons, and the two across it 0.87 each on average. These counts move charge from anions to cations, so they compare only between sites with like neighbours, and to about 0.03 electron. In our tests an imbalance of under 0.2 electron followed the gradient poorly.", "At Hf1, Hf2, Hf3 and C, a coarser mesh of k-points may change the gradient by up to a quarter, or by 0.04 × 10²¹ V/m² where it is small."]}, "run_times": {"this_property": ["r²SCAN single point with electric field gradients, 2 runs (14 atoms): 14 s (576 k-points) and 17 s (1,360 k-points) on 16 vCPUs (AMD EPYC).", "r²SCAN single point (14 atoms, 576 k-points): 24 s on 16 vCPUs (AMD EPYC).", "Together these used 15 vCPU-minutes."]}}